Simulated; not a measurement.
{"formula": "Ti2CoRh", "space_group": "P4/mmm", "property": "optical response and colour of a metal", "method": {"name": "r²SCAN", "program": "dft", "known_error": "In our tests on 21 metals, its reflectance near 633 nm missed the measured one by 4 percentage points in the median, but by 19 to 28 in copper, TiN and AuAl₂, and in an earlier test by 38 in VN."}, "notes": ["The spectrum is that of independent particles, without local fields or spin–orbit coupling. The free electrons' damping isn't calculated, but taken as 0.1 eV. The transitions between bands are smeared by 0.1 eV, and their lifetimes, which would smooth peaks and dips, are left out.", "A reflectance is a flat surface's at normal incidence, and the colour is that of its mirror reflection in daylight. They and ε are means over polarisations. The film is free-standing and has that mean ε, and the sunlight is AM1.5G. The sphere is far smaller than the wavelength, and a value for a range is a mean over photon energy. The dip is the lowest clear local minimum from 390 to 750 nm, and its place is only rough.", "These are the figures of the magnetic order that is given, and can change much with that order. The plasma energy and colour can be far off if the moments are false.", "The lowest plasmon is taken as the first energy at which ε₁ rises through zero with an ε₂ under 2, or under 5 if that zero is sharp. The strongest peak of energy loss can lie far higher. Over 8 eV ε₁ often grazes zero, so the plasmon can be many eV wide, and another zero could have counted. Its energy hasn't been tested against measurement.", "The remaining notes are on the crystal's structure and ground state.", "r²SCAN can give a metal moments that are too large, or that the real one lacks, and can choose the wrong order."], "caution": "The crystal's structure or ground state is in some doubt; see the notes after the results.", "structure": {"cell": {"a": 3.001, "c": 6.24}, "sites": [["Ti", "2g", 0, 0, 0.2383], ["Co", "1c", 0.5, 0.5, 0], ["Rh", "1d", 0.5, 0.5, 0.5]], "relaxed_in": "r²SCAN", "starting_structure": "a calculated one from the Alexandria database"}, "values": {"unscreened_plasma_energy_of_free_electrons_eV": 3.57, "least_unscreened_plasma_energy_over_polarisations_eV": 2.51, "polarisation_of_plasmon_and_onset": "across c", "lowest_plasmon_eV": 13.92, "interband_onset_eV": null, "reflectance_percent": {"450 nm": 51, "550 nm": 44, "633 nm": 46, "650 nm": 47}, "permittivity_at_633_nm": {"ε1": 4.6, "ε2": 16}, "dip_in_reflectance": {"wavelength_nm": 570, "reflectance_percent": 44}, "interband_ε2": {"0.5 eV": 49, "0.75 eV": 43, "1 eV": 42, "1.25 eV": 34, "1.5 eV": 26, "2 eV": 15, "3 eV": 23, "5 eV": 12}, "colour_CIELAB": {"L*": 73, "a*": 3, "b*": -6, "C*": 6}, "sunlight_absorbed_by_an_opaque_piece_percent": 45, "daylight_through_a_10_nm_film_percent": 27, "width_of_hyperbolic_range_eV": 0.0, "absorption_of_a_small_sphere_in_water_um2_per_um3": {"400 to 700 nm": 10, "700 to 1350 nm": 5.2}, "mean_interband_ε2_from_800_to_2500_nm": 38}, "ground_state": {"method": "r²SCAN", "program": "dft", "energy_above_hull_meV_per_atom": 0, "magnetic_order": "antiferromagnetic"}, "notes_on_the_results": {"notes": ["The free electrons' plasma energy is 3.57 eV (4.0 across c and 2.5 along c). The plasmon is given for light polarised across c, where the crystal conducts best. That polarisation's ε₁ first rises through zero at 1.11 eV, but with an ε₂ of 32 that is too damped to count as a plasmon. The lowest zero that is sharp, or has little loss, is the plasmon at 13.92 eV.", "Up to 8 eV, the mean ε₂ of the transitions between bands has a local peak of 24 at 3.7 eV. For light polarised across c, the ε₂ of the transitions between bands is already over 1 at 0.3 eV, the lowest energy that is looked at, so no onset is given. A clear window, in which it stays under 1 just above the plasmon, is looked for only where the plasmon lies under 5 eV.", "Between 0.5 and 5 eV, a small sphere of it in water absorbs with its most prominent peak at 1.90 eV, where its cross-section for each volume is 11 μm² per μm³ and ε is 0.91 + 15i for the polarisation that absorbs most. By 5 eV that cross-section has risen further, to 40. The sphere's plasmon needs ε₁ near −3.5 and a small ε₂.", "From 0.49 eV to 1.10 eV, ε₁ is negative for one polarisation and positive for another, and that is the widest of several such stretches. But to count as hyperbolic it has to be larger in size than ε₂ in both, and no such range is 0.05 eV wide. Within that stretch it comes nearest at 0.61 eV, where ε is −19 + 49i across c and 18 + 47i along c.", "The remaining notes are on the crystal's structure and ground state.", "Against the structure on which the magnetic orders were first compared, the lowest one's relaxation strains the crystal by up to 2.0%."]}, "run_times": {"this_property": ["r²SCAN single point with independent-particle optics (8 atoms, 1,936 k-points, 484-point k-mesh for the optics, 136 bands, k·p interpolation between the k-points, spin-polarised): 84 s on 16 vCPUs (AMD EPYC)."]}}